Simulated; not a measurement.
{"title": "H• breaking the Si–Si back bond of (*Si)₂SiH₂, on Si(111), with one H on each top Si atom (after 1 H₂)", "sort": "a radical's attack on a back bond", "process": "chemical etching, by neutral molecules or atoms in a vacuum, with no ions, light or solvent", "equation": "(*Si)₂SiH₂ + H(g) → (*Si)SiH₃ + *Si•", "notation": "A star marks an atom that is bound to the rest of the solid, a dot a dangling bond, and (g) one molecule or atom in the gas.", "surface": "Si(111), with one H on each top Si atom. The surface had already been through (*Si)₃SiH + H₂(g) → (*Si)₂SiH₂ + *SiH. Each earlier step gave the lowest such product that a search found, whatever its barrier. A freer search of one of those steps ended with another bond broken, and the search for this step didn't start from that form, whatever its energy.", "molecules": ["H, hydrogen atom"], "series": [{"series": "A radical breaks one of a surface atom's bonds (the etchant: H; the atom's end groups: H₂; the atom's bonds to the solid: 2; the atom that the radical attacks: the reacting one; the earlier steps: 1 × H₂; the kind of bond: one to the solid)", "what_changes": "the surface and its site, and where an atom has unlike bonds the one that breaks", "here": "Si(111), with one H on each top Si atom; site 1; (*Si)₂SiH₂; bond to *Si (a back bond)"}, {"series": "A radical breaks one of a surface atom's bonds (the etchant: H; the surface: Si(111), with one H on each top Si atom; the site: 1; the atom's end groups at first: H; the atom that the radical attacks: the reacting one; the kind of bond: one to the solid; the earlier steps' gas: H₂)", "what_changes": "the number of earlier steps on that atom", "here": "1, (*Si)₂SiH₂, bond to *Si (a back bond)"}], "method": {"slab": "The slab was cut from the bulk crystal, with 3 bilayers and an H-capped back. The lowest bilayer and its H are held. For this record DFT relaxed all but the 27 held atoms of the slab's 74 (Si₅₄H₂₀), in a periodic cell of 11.53 by 11.53 Å at 120° (1.15 nm²) that is 25 Å high.", "dft": "Plane-wave PAW DFT, with a cutoff of 510 eV (around which the plane waves fade out), a 2×2 mesh of k-points shifted from Γ by 0.5 and 0.5 of a step, Gaussian smearing of 0.01 eV and a dipole correction. Each gas is one molecule in a box, at the same cutoff. Structures were converged on r²SCAN+rVV10's own forces, to 0.03 eV/Å unless a doubt says otherwise, by our optimiser, in which a learned potential only chooses the next point. Each energy is then a single point with a search for lower electronic states, magnetic ones included. The values in HSE06-D3(BJ), rev-vdW-DF2 and RPBE are such single points on r²SCAN+rVV10's structures, and not those methods' own minima or saddles. RPBE has no dispersion term, so can put a state that dispersion binds, as it does a large adsorbed molecule, far too high. The values on a finer k-mesh are single points on the same structures.", "search": "Paths were searched with the potential PET-MAD (PET-MAD-S 1.6, learned from r²SCAN without spin), with D3(BJ) added. From 2 choices of reacting atoms it relaxed 80 poses with the bonds half made, tried to climb from 3 of them to saddles, and drove the bonds from 10 other starts, and found 5 paths, repeats included. One of the lowest paths was then tried in DFT. A lower path, or another reaction altogether, may exist. Any barrier between the gas and the path's start wasn't searched for in DFT. Beside those counts, a second search from 23 new starts, with another learned potential, offered DFT one further path. Paths that begin after some other reaction were refused. That was so for 5 of the first search's tries, so another reaction may come first. The lowest product was also sought by a second search, from new starts.", "clusters": "A value “on a cluster” is the slab's in HSE06-D3(BJ), plus the named method's less HSE06-D3(BJ)'s on H15Si6, which is cut from each structure around the reacting atoms, with H on its 10 cut bonds. A gas is its own cluster. Those runs are the DFT code's, all-electron and scalar-relativistic, with the functionals in x2c-TZVPPall with added diffuse functions, and with no counterpoise correction. CCSD(T) is on restricted Hartree–Fock orbitals, with a frozen core and frozen natural orbitals, in x2c-TZVPPall, and MP2 adds the step to x2c-QZVPPall with diffuse functions, without extrapolating. Whatever the cluster leaves out, such as most of a molecule's binding by dispersion, stays the hybrid's. As a test of the cut, the change from r²SCAN+rVV10 to HSE06-D3(BJ) in the reaction energy differs by 0.03 eV between cluster and slab, or 3% of that value.", "zero_point_terms": "They are harmonic, from the vibrations of 11 atoms at and around the reacting bonds, with all the others held.", "warnings": "The optimiser's points go through the program's interface for dynamics, which can warn of a trajectory's energy whenever the search jumps to an unrelated structure. A real change of electronic state at a given structure shows against its single point, and is then listed as a doubt."}, "known_errors": ["For five abstractions of H from silanes and germane by H or Br atoms in the gas, whose measured activation energies are 0.03 to 0.22 eV, r²SCAN+rVV10 and HSE06-D3(BJ) gave no barrier, and CCSD(T) on r²SCAN+rVV10's paths was 67% too low, so all missed our mark. The highest step of one atom's removal didn't predict the measured activation energies of eight whole etches of Si and SiO₂, and missed our mark. Three of those, all by halogens or their atoms, had a stage for which no path to a stable product was found, and the other five were off by 0.8 eV on average (about 80%).", "In a random 44 steps with a whole barrier, a harder search from another seed moved that by a mean 0.04 eV (3%), and lowered no highest saddle by over 0.05 eV, but in two it found only a barrier 0.3 or 0.5 eV (5 or 48%) higher. Of eight with a partial or stray path, it lowered one by 1.05 eV (75% of those barriers' mean). Of 11 with no barrier, it gave a saddle in one. ", "Energies are electronic ones, extrapolated to no smearing, with no zero-point, thermal or entropy terms and no spin–orbit coupling. They hold for this slab and coverage, and the slab's size wasn't varied for this case.", "A surface that earlier steps prepared may not be in its lowest form. "], "doubts": ["Semilocal DFT spreads an unpaired electron too widely, which usually lowers a radical's barriers, and can remove them."], "reacting_bonds": {"mechanism_searched": "The radical binds to the reacting Si atom, and the bond parts. An attack on the bond's other atom is another step.", "site_and_mechanism": "directly", "bonds_to_form": ["Si46–H75"], "bonds_to_break": ["Si46–Si43"]}, "outcome": "No barrier was found along this path. DFT followed it downhill to the reacted state. It starts 0.05 eV below the reactants apart, with the gas's nearest atom 2.6 Å from one of the surface's.", "values": [{"quantity": "barrier from the path's start to its end", "definition": "No saddle was found, in r²SCAN+rVV10. The other methods didn't test that.", "eV": {"r²SCAN+rVV10": 0.0}}, {"quantity": "reaction energy", "definition": "The energy of the path's end less that of the reactants apart. It's negative where the step releases energy. The product is the minimum in which this path ends, and may not be the lowest.", "eV": {"r²SCAN+rVV10": -1.27, "CCSD(T) on a cluster": -1.23, "HSE06-D3(BJ)": -1.2, "rev-vdW-DF2": -1.36, "RPBE": -1.16, "ωB97M-V on a cluster": -1.27, "r²SCAN+rVV10 on a finer k-mesh": -1.28}, "agreement": "The slab's 3 methods with dispersion agree on the sign, and span 0.16 eV, or 13% of r²SCAN+rVV10's value. RPBE, without dispersion, has the same sign as r²SCAN+rVV10.", "zero_point_term_to_add_eV": {"r²SCAN+rVV10": 0.19}}], "notes": ["A separate search over sites and conformers found no product of this equation alone that lies more than 0.05 eV below this path's."], "states": {"about": "All of these are r²SCAN+rVV10's, unless a key names another method. An atom's number is its place in the cell, and a bonded neighbour is any atom within about 1.3 times the sum of the covalent radii, which at a saddle can be a mere contact. Energies count from the surface before the step, with any arriving gas far away. Stiff vibrations are the harmonic ones above 1300 cm⁻¹, of the atoms around the reacting bonds alone. Bader's charges are left out where their basins were doubtful, and on a slab with covalent bonds between like atoms, where their signs can mislead. Löwdin's are on another scale, and are too positive by the electrons that their orbitals miss, as their mean shows. Atoms' moments are Hirshfeld's. A slab's gap and edges are those of the whole thin slab at its k-points, surface states and underside included, so they aren't the material's own. Those points omit Γ, so they can overstate even the slab's gap, and serve only to compare states. The dipole is the whole cell's, and is positive where its positive end is on top.", "in_order": [{"state": "the surface before the step", "is": "a minimum", "lengths_Å": {"Si46–Si43": 2.36}, "stiff_vibrations_per_cm": [2121, 2146, 2155, 2170], "bonded_neighbours_Å": {"Si43": "Si47 2.34, Si52 2.35, Si46 2.36, Si28 2.38", "Si46": "H73 1.49, H64 1.50, Si37 2.36, Si43 2.36"}, "loewdin_charges_e": {"Si43": 0.0, "Si46": 0.3, "mean of all atoms": 0.04}, "gap_eV": {"r²SCAN+rVV10": 1.48, "HSE06-D3(BJ)": 1.9}, "band_edges_from_the_vacuum_eV": {"r²SCAN+rVV10": {"highest_filled": -5.1, "lowest_empty": -3.63}, "HSE06-D3(BJ)": {"highest_filled": -5.33, "lowest_empty": -3.43}}, "dipole_e_Å": -0.02}, {"state": "the arriving gas", "is": "an atom of H", "bonded_neighbours_Å": {"H75": "none"}, "loewdin_charges_e": {"H75": 0.0, "mean of all atoms": 0.0}, "moments_muB": {"molecule": 1.0, "H75": 1.0}}, {"state": "the path's start", "is": "no minimum, but the point from which DFT's free relaxation began, as the potential's search placed it", "energy_eV": -0.05, "lengths_Å": {"Si46–H75": 3.14, "Si46–Si43": 2.36}}, {"state": "the path's end", "is": "a minimum", "energy_eV": -1.27, "lengths_Å": {"Si46–H75": 1.49, "Si46–Si43": 3.65}, "stiff_vibrations_per_cm": [2148, 2151, 2178, 2187, 2210], "bonded_neighbours_Å": {"Si43": "Si28 2.31, Si52 2.32, Si47 2.32", "Si46": "H73 1.49, H75 1.49, H64 1.49, Si37 2.37", "H75": "Si46 1.49"}, "loewdin_charges_e": {"Si43": 0.01, "Si46": 0.42, "H75": -0.08, "mean of all atoms": 0.04}, "moments_muB": {"cell": 1.0, "Si43": 0.5}, "gap_eV": {"r²SCAN+rVV10": 1.04, "HSE06-D3(BJ)": 1.36}, "dipole_e_Å": -0.02}]}, "structures": {"about": "Positions in Å of the reacting groups and the atoms that hold them, with the vacuum along +z. The minima and saddles are r²SCAN+rVV10's. The slab is periodic in its plane, so two bonded atoms may be printed a cell apart.", "the path's start": "Si28 1.96 5.54 11.49; Si37 5.77 5.64 13.86; Si43 1.92 5.63 13.87; Si46 3.85 5.16 15.15; Si47 1.88 7.88 14.54; Si52 0.00 4.49 14.57; H64 3.85 6.26 16.16; H73 3.86 3.90 15.95; H75 2.80 4.97 18.11", "the path's end": "Si28 1.92 5.55 11.38; Si37 5.82 5.62 13.94; Si43 1.90 5.63 13.69; Si46 4.71 4.82 15.88; Si47 1.97 7.80 14.52; Si52 0.08 4.46 14.53; H64 5.33 5.67 16.93; H73 5.08 3.42 16.19; H75 3.23 4.96 15.99"}, "run_times": ["search for the lowest product with the learned potential PET-MAD and D3(BJ), 3 runs (74 to 75 atoms): 183 to 210 s each on 16 vCPUs (AMD EPYC, Intel Xeon).", "r²SCAN+rVV10 relaxation, with the learned potential PET-MAD choosing the steps, 10 runs (72 to 75 atoms): 30 to 339 s each on 16 vCPUs (AMD EPYC, Intel Xeon).", "r²SCAN+rVV10 single point, with a search for lower electronic states, 14 runs (72 to 75 atoms): 51 to 322 s each on 16 vCPUs (AMD EPYC, Intel Xeon).", "r²SCAN+rVV10 relaxation of a molecule in the DFT code, with the learned potential PET-MAD choosing the steps, 2 runs (1 to 2 atoms): 10 to 36 s each on 8 vCPUs (AMD EPYC).", "r²SCAN+rVV10 single point of a molecule in the DFT code, with a search for lower electronic states, 3 runs (1 to 2 atoms): 17 to 65 s each on 8 vCPUs (AMD EPYC).", "relaxations with the learned potential PET-MAD and D3(BJ) (74 atoms): 136 s on 8 vCPUs (AMD EPYC).", "search for the step's paths with the learned potential PET-MAD and D3(BJ) (75 atoms): 354 s on 16 vCPUs (AMD EPYC).", "starts for a second search with the learned potential PET-MAD and D3(BJ) (75 atoms): 119 s on 8 vCPUs (AMD EPYC).", "searches for saddles and their ends with a learned potential, and not DFT (75 atoms): 17 s on one shared H100.", "single points on a second search's paths with the learned potential PET-MAD and D3(BJ) (75 atoms): 23 s on 4 vCPUs (AMD EPYC).", "r²SCAN+rVV10 search for saddles and their ends in the DFT code, with the learned potential PET-MAD choosing the steps (75 atoms): 416 s on 16 vCPUs (AMD EPYC).", "first guesses at the step's saddles with the learned potential PET-MAD and D3(BJ) (75 atoms): 122 s on 16 vCPUs (AMD EPYC).", "relaxations with a learned potential, and not DFT (75 atoms): 13 s on one shared H100.", "checks of the proposed structures with the learned potential PET-MAD and D3(BJ) (75 atoms): 13 s on 8 vCPUs (AMD EPYC).", "rev-vdW-DF2 single point of a molecule in the DFT code, with a search for lower electronic states (1 atoms): 11 s on 8 vCPUs (AMD EPYC).", "RPBE single point of a molecule in the DFT code, with a search for lower electronic states (1 atoms): 8 s on 8 vCPUs (AMD EPYC).", "HSE06-D3(BJ) single point of a molecule in the DFT code, with a search for lower electronic states (1 atoms): 8 s on 8 vCPUs (AMD EPYC).", "rev-vdW-DF2 single point, with a search for lower electronic states, 2 runs (74 to 75 atoms): 47 to 81 s each on 16 vCPUs (AMD EPYC, Intel Xeon).", "RPBE single point, with a search for lower electronic states, 2 runs (74 to 75 atoms): 38 to 66 s each on 16 vCPUs (AMD EPYC).", "HSE06-D3(BJ) single point, with a search for lower electronic states, 2 runs (74 to 75 atoms): 14 s each on one H100.", "r²SCAN+rVV10 force constants by finite differences in the DFT code, 2 runs (74 to 75 atoms): 381 to 784 s each on 16 vCPUs (AMD EPYC).", "r²SCAN+rVV10 force constants by finite differences in the DFT code (1 atoms): 29 s on 8 vCPUs (AMD EPYC).", "single points of a molecule or a capped cluster in HSE06-D3(BJ), ωB97M-V, r²SCAN+rVV10, in a triple-zeta basis, in the DFT code, 3 runs (1 to 21 atoms): 4 to 29 s each on 8 vCPUs (AMD EPYC).", "CCSD(T) of a molecule or a capped cluster in a triple-zeta basis, with MP2 in a quadruple-zeta one, in the DFT code, 2 runs (20 to 21 atoms): 66 to 244 s each on 16 vCPUs (AMD EPYC).", "CCSD(T) of a molecule or a capped cluster in a triple-zeta basis, with MP2 in a quadruple-zeta one, in the DFT code (1 atoms): 3 s on 8 vCPUs (AMD EPYC)."]}